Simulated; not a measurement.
{"film": "amorphous In–Zn oxide (In:Zn = 2:1)", "defect": "one added H", "method": "Plane-wave PAW DFT in VASP 6.6.1, with the potentials In_d, Ga_d_GW, Zn, O and H, at 450 eV, in a periodic amorphous cell of about 72 metal atoms, made self-consistent at the one k-point (¼, ¼, ¼). Each run begins with a rough one in PBEsol, which in a charged cell gives a BRMIX warning, as it starts from neutral atoms. Every run is a single point at a structure that r²SCAN relaxed in our DFT code, in a cell that a learned potential had quenched. A defect's structure is a minimum from a search about one site. It needn't be the lowest there, nor its charge the stable one. The cell has one defect for about 100 O, and a uniform background cancels any charge. Its O are matched to the perfect film's by the least movement, which also names any vacant site, and a distance from the defect is from the nearest of that site and its H. r²SCAN and LAK are meta-GGAs, and HSE06 is a screened hybrid. A quadrupole coupling, as NMR sees it, is C_Q = eQV_zz/h, where V_zz is the largest principal value in size of the electric field gradient at the nucleus, with the atoms at rest and no spin. η is that tensor's asymmetry, from 0 to 1, and near 1 the sign of C_Q means little. Q is 2.85783 for ²H, −25.58 for ¹⁷O, 772 for ¹¹⁵In, 107 for ⁷¹Ga and 122 for ⁶⁷Zn, in mb (Pyykkö, Mol. Phys. 116, 1328, 2018), the last good to 8%. The cores are frozen, so their polarisation is left out. The atoms described are any H, any hydroxyl's O, the nearest metal to any H on metal and, where electrons are trapped, the nearby metal or pair of metals whose spheres gain most s electrons in r²SCAN. Beside an H, those must also match the metals that hold the electrons in our DFT code. If that leaves no O or no metal, the most changed one is added, which is that within 4 Å whose 1s level the defect moves most, up or down. In, Ga and Zn count as bonded to O within 2.65, 2.35 and 2.5 Å, and to H within 2.45, 2.2 and 2.25, and H to O within 1.3.", "film's_making": "The film is modelled by 8 cubic, periodic and stoichiometric cells of 168 atoms, with no surface and no hydrogen of their own. A learned potential cooled each from a melt, at 30 K/ps from 1,900 to 700 K, at no pressure. Most compositions were cooled more slowly, but those like this one then tend to crystallise. r²SCAN relaxed the cells to zero pressure, though a cube keeps a shear stress of about 1 GPa, and aged them: it put a vacancy (neutral, and +2) or a proton at each O, or a hydride beside each metal atom, relaxed, undid that and relaxed again, and kept any form that was over 0.04 eV lower with no O–O or metal–metal bond. A wider search can still find lower ones. A sputtered or ALD film isn't made so, and its structure may differ.", "known_errors": "Against PySCF's r²SCAN with all electrons in 11 small molecules, the gradients at In, Ga and Zn were on average 10 to 12% too small with the usual potentials, and 2 to 4% with semicore ones, which free the next s and p shells. With either they were about 4% too small at O, and 3% too large at H. In four cells of amorphous InGaZnO₄, semicore potentials raised In's by 10%, Ga's by 9% and Zn's by 4%. No value here is corrected for that. In five defects' cells with the usual potentials, a cutoff of 600 eV or four k-points moved an element's in r²SCAN by under 1% on average. No larger cell was tried, and no second code has repeated a film.", "lab_check": "Against seven measured couplings of Zn, Ga and O in crystalline oxides and hydroxides, r²SCAN's median miss was 20%, which misses our bar of 15%, LAK's 20% and HSE06's 18%. r²SCAN's were 20 to 26% too small at three Ga, 43% at the one Zn, and up to 17% too large at three O. With semicore potentials, which we tried afterwards, its median miss was 18%. We found none at In or H, or in a film.", "series": "Quadrupole couplings: added H atoms in amorphous In–Zn oxide (In:Zn = 2:1)", "cell": {"name": "cell 6, site 112", "atoms_with_no_defect": "In48 Zn24 O96", "side_Å": 13.01, "film's_density_g/cm³": 6.48}, "charge": "−1", "hydrogen_is": "H on metal", "atoms_within_4_Å_of_the_defect_or_described_below,_by_their_numbers_in_this_cell,_xyz_in_Å": "H 168: 0.00 0.00 0.00; Zn 65: 1.38 0.47 -0.93; In 31: -0.05 1.49 1.49; In 44: -1.89 0.35 -1.15; O 135: -1.19 2.18 -0.36; O 86: -0.67 -2.51 0.25; O 112: -0.67 -0.23 2.58; O 83: 1.98 1.78 0.42; O 130: -0.91 -0.99 -2.39; O 116: 2.09 -1.25 -1.52; In 5: -1.88 -1.58 1.67; O 106: 0.90 1.72 -2.26; In 23: 0.39 -2.51 -1.63; O 155: -3.07 -0.32 0.48; O 145: 1.67 0.95 3.03; O 104: -2.06 2.14 2.12; Zn 57: -0.19 3.35 -1.53; O 124: 3.22 -0.98 1.63; Zn 50: 0.51 -3.63 1.38; In 26: 0.90 -0.91 3.74", "about_this_form": ["This form came from a search for H on metal, which usually isn't the lowest at this charge: in r²SCAN a hydroxyl beside a metal–metal bond is often lower."], "nuclei": [{"nucleus": "²H of atom 168", "is": "an H on metal", "neighbours_(and_how_many_O_each_metal_has)": "Zn at 1.73 Å (3 O), In at 2.11 Å (6 O), In at 2.24 Å (4 O); nearest O at 2.51 and 2.61 Å", "C_Q_MHz": {"r²SCAN": 0.027, "LAK": 0.028, "HSE06": 0.029}, "η": {"r²SCAN": 0.77, "LAK": 0.81, "HSE06": 0.74}}, {"nucleus": "¹⁷O of atom 83", "is": "the most changed O within 4 Å", "neighbours_(and_how_many_O_each_metal_has)": "Zn at 1.97 Å (3 O), In at 2.15 Å (6 O), In at 2.15 Å (6 O), In at 2.31 Å (6 O)", "from_the_defect_Å": 2.7, "in_the_perfect_film": "Zn at 1.95 Å (4 O), In at 2.18 Å (6 O), In at 2.21 Å (6 O), In at 2.26 Å (6 O)", "moved_from_there_Å": 0.05, "in_the_perfect_film_in_r²SCAN": {"C_Q_MHz": 2.15, "η": 0.73}, "C_Q_MHz": {"r²SCAN": 2.89, "LAK": 2.74, "HSE06": 3.0}, "η": {"r²SCAN": 0.38, "LAK": 0.38, "HSE06": 0.35}}, {"nucleus": "⁶⁷Zn of atom 65", "is": "the nearest metal to an H on metal", "neighbours": "O at 1.89, 1.96 and 1.97 Å; H at 1.73 Å; nearest metal In at 2.98 Å", "from_the_defect_Å": 1.73, "in_the_perfect_film": "O at 1.89, 1.95, 1.98 and 2.16 Å; nearest metal In at 2.96 Å", "moved_from_there_Å": 0.89, "in_the_perfect_film_in_r²SCAN": {"C_Q_MHz": 23.7, "η": 0.27}, "C_Q_MHz": {"r²SCAN": 20.8, "LAK": 20.8, "HSE06": 20.8}, "η": {"r²SCAN": 0.49, "LAK": 0.48, "HSE06": 0.5}}], "other_atoms_within_4_Å": {"columns": "the atom (and its neighbours), its distance from the defect in Å, C_Q in MHz in the perfect film in r²SCAN, the same here in r²SCAN, LAK and HSE06, and η here in r²SCAN", "rows": ["In 31 (6 O and 1 H, was 6 O) 2.11 172 104 103 108 0.95", "In 44 (4 O and 1 H, was 4 O) 2.24 156 162 160 170 0.82", "O 135 (In3Zn) 2.51 3.17 -1.81 -1.73 -1.89 0.65", "O 86 (In3Zn) 2.61 -3.03 -3.09 -2.90 -3.27 0.25", "O 112 (In3) 2.67 5.07 4.16 3.72 4.45 0.23", "O 130 (In2Zn) 2.75 5.06 4.69 4.41 4.92 0.73", "O 116 (In3Zn) 2.87 -3.03 -1.82 -1.74 -1.96 0.66", "In 5 (5 O) 2.97 168 -152 -152 -162 0.98", "O 106 (InZn3) 2.98 2.08 2.69 2.57 2.79 0.66", "In 23 (5 O) 3.02 111 110 109 114 0.66", "O 155 (In2Zn2) 3.12 -3.49 -3.13 -3.09 -3.20 0.41", "O 145 (In4) 3.59 -2.65 -2.81 -2.59 -2.98 0.45", "O 104 (In2Zn2) 3.66 -2.40 -2.50 -2.37 -2.54 0.45", "Zn 57 (5 O) 3.69 11.8 14.1 14.4 14.2 0.72", "O 124 (In2Zn) 3.74 3.05 3.16 2.85 3.39 0.59", "Zn 50 (4 O) 3.92 22.8 22.4 22.7 22.8 0.77", "In 26 (5 O) 3.95 -228 -235 -233 -248 0.93"]}, "run_times": ["r²SCAN ground state, with core levels and field gradients, in VASP, 2 runs (168 to 169 atoms): 589 to 605 s each on 16 vCPUs (Intel Xeon).", "LAK ground state, with core levels and field gradients, in VASP (169 atoms): 839 s on 16 vCPUs (AMD EPYC).", "HSE06 ground state, with core levels and field gradients, in VASP (169 atoms): 3,187 s on 16 vCPUs (AMD EPYC)."]}